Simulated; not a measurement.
{"material": "amorphous AlTaO₄ on Si₃Ge", "family": "amorphous insulators on silicon, germanium and other cubic channels", "design": {"channel": "Si3Ge", "host": "Al", "guest": "Ta", "share": 0.5, "nitrogen": 0}, "what": "one periodic stack of amorphous AlTaO₄ and Si₃Ge(001), with two interfaces", "formula": "Al20Ta20Ge24O96Si64", "method": "A stack is periodic, with two abrupt interfaces on Si₃Ge(001), and has no native oxide, interlayer, hydrogen or fixed charge. The insulator has just enough extra anions to take the electrons of the faces' cut bonds. The channel is an unstrained, ordered cell of eight atoms, and not a random alloy. The insulator was melted and quenched between the faces by the learned potential PET-MAD, with every mass set to 25 u, under restraints that keep the channel whole, its back bonds free of anions, the anions apart and the film unpolarised. Then r²SCAN relaxed it for up to about eight steps at one k-point, with the channel's inner planes held, and lined up the two sides by the potentials at their atoms. The insulator's edges are medians over 6 cells of the glass alone, which PET-MAD quenched and r²SCAN relaxed. They are from PBE0 with 1/ε∞ of exact exchange, in one snapshot of PET-MAD's zero-point and 300 K vibrations. The channel's edges are HSE06's at r²SCAN's lattice, with the valence edge raised as spin–orbit coupling raises r²SCAN's. The code is our DFT code, but for the channel's lattice and spin–orbit shift and the glass's ε∞, which are VASP's.", "check_against_measurements": {"summary": "This method failed its check, against internal photoemission from one group on 12 channels and photoemission from seven groups on silicon. Between channels, a change in the insulator's conduction edge over the channel's valence edge was 0.68 eV off (root mean square), where 0.5 was allowed and predicting no change gives 0.70. A change of insulator was 0.69 eV off for electrons, against 0.64, and 0.87 for holes, against 0.92. Without silica, both were about twice as far off as predicting no change. Against internal photoemission, the conduction edges of insulators other than silica lay 0.5 eV too low on silicon, on average, and 0.5 eV too high on germanium. Barriers for holes were 0.7 eV too high on average, and Al₂O₃'s and HfO₂'s on silicon 0.9 to 2.3 eV too high. Nine of the alloy channels weren't compared, SiGe among them. The channel's gap, which the barrier for electrons subtracts, is unchecked, as are the density, the permittivity and the bonds.", "properties": {}}, "caveats": ["The potential feels no long-range field, and it sets where the ions near the interface end up, and so the interface's dipole. Melting eight pairs again in r²SCAN moved their mean barriers by up to 0.7 eV, and the standard errors leave that out.", "A stack has a gap if r²SCAN gives it over 0.3 eV at its one k-point. The others are averaged in, and the mean is unsound if they are the majority.", "By our own rule, a cell is partly crystallised if its cations' strongest Bragg peak is over half a perfect crystal's. Glassy ones have 0.15 to 0.4 of it, and some lie between.", "The hybrid's gaps of these glasses can miss those of real films by about 2 eV either way. Silica's is 9.9 eV against a measured 8.9 (Afanas'ev and Stesmans, 2000)."], "against_photoemission": "This very pair wasn't compared. In the check's Al₂O₃ on Si, the insulator's conduction edge over the channel's valence edge is 1.37 eV below the median of 4 series of measurements (whose values span 0.6 eV), and the barrier for holes is 1.87 eV above the median of 6 series of measurements (whose values span 1.0 eV). In the check's Al₂Hf₂O₇ on Si, the insulator's conduction edge over the channel's valence edge is 0.76 eV below one group's measured value, and the barrier for holes is 1.77 eV above one group's measured value. In the check's AlLaO₃ on Si, the insulator's conduction edge over the channel's valence edge is within 0.1 eV of one group's measured value, and the barrier for holes is 0.36 eV above what follows from that group's gap of the insulator. In the check's Ta₂O₅ on Si, the barrier for holes is 0.53 eV above one group's measured value. This design may miss by another amount.", "this_stack": {"electron_barrier_ev": 0.631, "hole_barrier_ev": 4.815, "r2scan_gap_at_one_k_point_ev": 0.424}, "mean_of_all_stacks": {"electron_barrier_ev": 1.028, "hole_barrier_ev": 4.418, "percent_with_a_gap": 90.0}, "partly_crystallised": false, "strongest_bragg_peak_of_the_cations": 0.279, "mean_atom_of_the_channel_faces": {"bonds_to_insulator_anions": 2.062, "bonds_to_insulator_cations": 0.0, "bonds_along_the_face": 0.0, "share_with_under_four_bonds": 0.0}, "largest_force_left_ev_angstrom": 0.115, "quench_ps": 13.8, "structure_from_learned_potential": {"lattice_angstrom": [[10.99, 0.0, 0.0], [0.0, 10.99, 0.0], [0.0, 0.0, 30.297]], "sites_fractional": [["Si", 0.0225, 0.0179, 0.4529], ["Si", 0.2337, 0.2155, 0.4496], ["Si", 0.0035, 0.4984, 0.4393], ["Si", 0.1983, 0.7001, 0.4561], ["Si", 0.5094, 0.9927, 0.4571], ["Si", 0.8033, 0.296, 0.4555], ["Si", 0.5242, 0.5112, 0.4614], ["Si", 0.7282, 0.719, 0.4525], ["Ge", 0.1325, 0.3612, 0.4038], ["Si", 0.3834, 0.1145, 0.409], ["Ge", 0.1191, 0.8624, 0.4101], ["Si", 0.374, 0.6186, 0.4157], ["Ge", 0.6296, 0.3727, 0.413], ["Si", 0.8803, 0.1315, 0.4109], ["Ge", 0.6231, 0.8662, 0.4092], ["Si", 0.87, 0.627, 0.4034], ["Si", 0.9975, 0.2457, 0.3609], ["Ge", 0.2508, 0.9935, 0.3637], ["Si", 0.9958, 0.7506, 0.3611], ["Ge", 0.2569, 0.5008, 0.3632], ["Si", 0.502, 0.2484, 0.3651], ["Ge", 0.7513, 0.0014, 0.3652], ["Si", 0.4918, 0.7451, 0.3648], ["Ge", 0.7451, 0.4963, 0.3614], ["Si", 0.1236, 0.1264, 0.3174], ["Si", 0.3764, 0.3736, 0.3174], ["Si", 0.1236, 0.6264, 0.3174], ["Si", 0.3764, 0.8736, 0.3174], ["Si", 0.6236, 0.1264, 0.3174], ["Si", 0.8764, 0.3736, 0.3174], ["Si", 0.6236, 0.6264, 0.3174], ["Si", 0.8764, 0.8736, 0.3174], ["Si", 0.9986, 0.0014, 0.2731], ["Si", 0.2514, 0.2486, 0.2731], ["Si", 0.9986, 0.5014, 0.2731], ["Si", 0.2514, 0.7486, 0.2731], ["Si", 0.4986, 0.0014, 0.2731], ["Si", 0.7514, 0.2486, 0.2731], ["Si", 0.4986, 0.5014, 0.2731], ["Si", 0.7514, 0.7486, 0.2731], ["Ge", 0.1236, 0.3736, 0.2277], ["Si", 0.3764, 0.1264, 0.2277], ["Ge", 0.1236, 0.8736, 0.2277], ["Si", 0.3764, 0.6264, 0.2277], ["Ge", 0.6236, 0.3736, 0.2277], ["Si", 0.8764, 0.1264, 0.2277], ["Ge", 0.6236, 0.8736, 0.2277], ["Si", 0.8764, 0.6264, 0.2277], ["Si", 0.9986, 0.2486, 0.1814], ["Ge", 0.2514, 0.0014, 0.1814], ["Si", 0.9986, 0.7486, 0.1814], ["Ge", 0.2514, 0.5014, 0.1814], ["Si", 0.4986, 0.2486, 0.1814], ["Ge", 0.7514, 0.0014, 0.1814], ["Si", 0.4986, 0.7486, 0.1814], ["Ge", 0.7514, 0.5014, 0.1814], ["Si", 0.1236, 0.1264, 0.136], ["Si", 0.3764, 0.3736, 0.136], ["Si", 0.1236, 0.6264, 0.136], ["Si", 0.3764, 0.8736, 0.136], ["Si", 0.6236, 0.1264, 0.136], ["Si", 0.8764, 0.3736, 0.136], ["Si", 0.6236, 0.6264, 0.136], ["Si", 0.8764, 0.8736, 0.136], ["Si", 0.9988, 0.0025, 0.0933], ["Si", 0.2477, 0.2516, 0.0903], ["Si", 0.9967, 0.5021, 0.0878], ["Si", 0.2532, 0.7478, 0.0921], ["Si", 0.4999, 0.9977, 0.0884], ["Si", 0.7548, 0.2468, 0.0919], ["Si", 0.4932, 0.5097, 0.0948], ["Si", 0.7486, 0.7506, 0.0887], ["Ge", 0.1263, 0.3771, 0.041], ["Si", 0.3777, 0.1308, 0.0452], ["Ge", 0.123, 0.8746, 0.0489], ["Si", 0.398, 0.6497, 0.0479], ["Ge", 0.6248, 0.3831, 0.055], ["Si", 0.8794, 0.1212, 0.0465], ["Ge", 0.6132, 0.8633, 0.0388], ["Si", 0.874, 0.6311, 0.0408], ["Si", 0.0117, 0.2253, 0.9991], ["Ge", 0.2297, 0.019, 0.9994], ["Si", 0.9934, 0.7737, 0.9993], ["Ge", 0.295, 0.4999, 0.0042], ["Si", 0.4917, 0.2817, 0.0093], ["Ge", 0.7769, 0.9764, 0.9968], ["Si", 0.5479, 0.7483, 0.972], ["Ge", 0.7083, 0.5223, 0.0015], ["O", 0.2609, 0.4437, 0.56], ["O", 0.6359, 0.5221, 0.7953], ["Ta", 0.5212, 0.4122, 0.8192], ["Ta", 0.1077, 0.8843, 0.6396], ["O", 0.5989, 0.4017, 0.8748], ["O", 0.976, 0.9349, 0.599], ["O", 0.0856, 0.5562, 0.6123], ["O", 0.7755, 0.2569, 0.5056], ["Ta", 0.335, 0.8552, 0.5364], ["O", 0.0437, 0.5046, 0.9392], ["O", 0.4044, 0.2468, 0.9152], ["O", 0.9915, 0.0211, 0.9027], ["O", 0.2455, 0.9857, 0.9376], ["O", 0.8965, 0.5675, 0.8008], ["O", 0.6421, 0.1819, 0.5748], ["O", 0.9941, 0.1173, 0.668], ["O", 0.4449, 0.3232, 0.7726], ["O", 0.973, 0.9642, 0.5007], ["O", 0.2773, 0.5577, 0.9482], ["O", 0.965, 0.8034, 0.6663], ["Al", 0.929, 0.5714, 0.8581], ["O", 0.3317, 0.3956, 0.8477], ["Al", 0.6832, 0.3012, 0.741], ["O", 0.2511, 0.122, 0.8616], ["Al", 0.7102, 0.7574, 0.8876], ["O", 0.7101, 0.1682, 0.8814], ["O", 0.8156, 0.8773, 0.8779], ["O", 0.9049, 0.4055, 0.4626], ["O", 0.4207, 0.7857, 0.9474], ["O", 0.9275, 0.7118, 0.5599], ["O", 0.5084, 0.1423, 0.8465], ["O", 0.7502, 0.0448, 0.9458], ["Ta", 0.7061, 0.4357, 0.6438], ["Ta", 0.386, 0.2088, 0.7271], ["O", 0.8885, 0.4166, 0.8779], ["O", 0.9372, 0.2721, 0.9569], ["O", 0.0049, 0.7081, 0.8814], ["O", 0.198, 0.0395, 0.6363], ["O", 0.3344, 0.3812, 0.7049], ["O", 0.899, 0.8716, 0.9783], ["O", 0.3645, 0.0927, 0.7712], ["O", 0.264, 0.9948, 0.5598], ["O", 0.7026, 0.7313, 0.7524], ["O", 0.2027, 0.7818, 0.6077], ["Ta", 0.0777, 0.7061, 0.7287], ["Al", 0.2104, 0.4557, 0.6118], ["O", 0.7963, 0.7895, 0.4933], ["O", 0.5422, 0.9445, 0.7042], ["Al", 0.9991, 0.3637, 0.9164], ["O", 0.8259, 0.567, 0.6377], ["O", 0.4929, 0.5971, 0.7143], ["Al", 0.1456, 0.176, 0.6616], ["O", 0.7914, 0.1886, 0.7279], ["O", 0.782, 0.9831, 0.6667], ["Ta", 0.1457, 0.6224, 0.9174], ["Ta", 0.426, 0.7483, 0.8285], ["O", 0.9681, 0.8207, 0.7553], ["Al", 0.3812, 0.9148, 0.9171], ["O", 0.103, 0.5174, 0.8588], ["O", 0.4227, 0.8974, 0.4863], ["Ta", 0.88, 0.8698, 0.5399], ["O", 0.2751, 0.6776, 0.8631], ["Al", 0.8209, 0.0447, 0.8935], ["O", 0.6598, 0.7798, 0.9401], ["O", 0.6643, 0.2942, 0.7986], ["O", 0.2963, 0.2726, 0.4911], ["O", 0.7318, 0.4422, 0.7186], ["Al", 0.9772, 0.865, 0.8805], ["Ta", 0.5236, 0.7644, 0.71], ["O", 0.9952, 0.334, 0.7189], ["Ta", 0.8188, 0.8095, 0.7021], ["O", 0.0139, 0.0932, 0.7592], ["O", 0.6252, 0.0507, 0.7794], ["Al", 0.6172, 0.042, 0.5507], ["O", 0.7437, 0.9454, 0.5614], ["O", 0.7754, 0.6139, 0.8777], ["Ta", 0.7714, 0.576, 0.7603], ["Al", 0.362, 0.3568, 0.5323], ["O", 0.1236, 0.5547, 0.6998], ["Al", 0.3745, 0.0642, 0.8295], ["O", 0.3766, 0.9087, 0.8551], ["O", 0.6298, 0.6174, 0.471], ["O", 0.4153, 0.572, 0.8098], ["O", 0.8889, 0.1529, 0.584], ["O", 0.1603, 0.3301, 0.6451], ["O", 0.4468, 0.795, 0.7703], ["Al", 0.9458, 0.1852, 0.719], ["O", 0.8945, 0.6417, 0.7169], ["O", 0.3942, 0.3779, 0.9902], ["Ta", 0.1531, 0.3919, 0.7155], ["O", 0.9154, 0.4171, 0.5609], ["O", 0.5856, 0.2275, 0.9726], ["Al", 0.2813, 0.2741, 0.8811], ["O", 0.0943, 0.7392, 0.9602], ["O", 0.5755, 0.75, 0.8532], ["O", 0.7979, 0.9432, 0.7449], ["O", 0.0417, 0.9115, 0.8301], ["O", 0.3258, 0.5508, 0.6389], ["O", 0.5025, 0.0117, 0.9259], ["Ta", 0.664, 0.0491, 0.7206], ["Al", 0.1342, 0.0995, 0.9118], ["Ta", 0.7807, 0.2774, 0.5682], ["O", 0.6869, 0.4309, 0.5829], ["O", 0.591, 0.057, 0.4943], ["O", 0.543, 0.4144, 0.6564], ["O", 0.1828, 0.4209, 0.776], ["O", 0.7866, 0.2923, 0.6409], ["O", 0.2197, 0.7633, 0.5051], ["Al", 0.8846, 0.0544, 0.6287], ["O", 0.1702, 0.8222, 0.6971], ["Al", 0.3429, 0.7021, 0.6212], ["O", 0.0955, 0.5934, 0.4664], ["Ta", 0.367, 0.0912, 0.6036], ["O", 0.4123, 0.7772, 0.6647], ["Al", 0.6677, 0.1452, 0.8242], ["Ta", 0.9337, 0.5608, 0.5902], ["Ta", 0.5539, 0.1664, 0.9152], ["O", 0.828, 0.066, 0.8272], ["O", 0.3901, 0.1444, 0.6634], ["O", 0.4744, 0.4449, 0.5048], ["O", 0.5689, 0.6068, 0.987], ["Ta", 0.2365, 0.5334, 0.8198], ["O", 0.1729, 0.6622, 0.7777], ["O", 0.6756, 0.7569, 0.6735], ["O", 0.2033, 0.2036, 0.7154], ["Ta", 0.9345, 0.9755, 0.7897], ["O", 0.1296, 0.2704, 0.9028], ["O", 0.4882, 0.9872, 0.5806], ["O", 0.4122, 0.7394, 0.571], ["Al", 0.4248, 0.4915, 0.6801], ["O", 0.3831, 0.2301, 0.573], ["O", 0.1312, 0.1139, 0.4642], ["O", 0.1148, 0.1275, 0.9763], ["O", 0.7448, 0.4526, 0.9524], ["Al", 0.7378, 0.4624, 0.8967], ["O", 0.57, 0.2065, 0.7139]]}, "structure_after_r2scan": {"lattice_angstrom": [[10.99, 0.0, 0.0], [0.0, 10.99, 0.0], [0.0, 0.0, 30.297]], "sites_fractional": [["Si", 0.0266, 0.0206, 0.4525], ["Si", 0.2359, 0.2168, 0.4504], ["Si", 0.0026, 0.4975, 0.439], ["Si", 0.1949, 0.6988, 0.4556], ["Si", 0.5073, 0.9903, 0.4578], ["Si", 0.8055, 0.2965, 0.454], ["Si", 0.5256, 0.5136, 0.4606], ["Si", 0.7281, 0.7192, 0.4511], ["Ge", 0.1332, 0.3609, 0.4045], ["Si", 0.3847, 0.116, 0.4102], ["Ge", 0.1189, 0.8628, 0.4102], ["Si", 0.3729, 0.6196, 0.4167], ["Ge", 0.63, 0.373, 0.4135], ["Si", 0.8835, 0.1324, 0.4109], ["Ge", 0.6238, 0.8685, 0.4092], ["Si", 0.8714, 0.6274, 0.4033], ["Si", 0.9993, 0.2468, 0.3604], ["Ge", 0.2525, 0.9948, 0.3639], ["Si", 0.996, 0.7511, 0.3606], ["Ge", 0.2571, 0.5015, 0.3632], ["Si", 0.5027, 0.2484, 0.3649], ["Ge", 0.7531, 0.003, 0.3647], ["Si", 0.4912, 0.7453, 0.3648], ["Ge", 0.7456, 0.4967, 0.3612], ["Si", 0.1236, 0.1264, 0.3174], ["Si", 0.3764, 0.3736, 0.3174], ["Si", 0.1236, 0.6264, 0.3174], ["Si", 0.3764, 0.8736, 0.3174], ["Si", 0.6236, 0.1264, 0.3174], ["Si", 0.8764, 0.3736, 0.3174], ["Si", 0.6236, 0.6264, 0.3174], ["Si", 0.8764, 0.8736, 0.3174], ["Si", 0.9986, 0.0014, 0.2731], ["Si", 0.2514, 0.2486, 0.2731], ["Si", 0.9986, 0.5014, 0.2731], ["Si", 0.2514, 0.7486, 0.2731], ["Si", 0.4986, 0.0014, 0.2731], ["Si", 0.7514, 0.2486, 0.2731], ["Si", 0.4986, 0.5014, 0.2731], ["Si", 0.7514, 0.7486, 0.2731], ["Ge", 0.1236, 0.3736, 0.2277], ["Si", 0.3764, 0.1264, 0.2277], ["Ge", 0.1236, 0.8736, 0.2277], ["Si", 0.3764, 0.6264, 0.2277], ["Ge", 0.6236, 0.3736, 0.2277], ["Si", 0.8764, 0.1264, 0.2277], ["Ge", 0.6236, 0.8736, 0.2277], ["Si", 0.8764, 0.6264, 0.2277], ["Si", 0.9986, 0.2486, 0.1814], ["Ge", 0.2514, 0.0014, 0.1814], ["Si", 0.9986, 0.7486, 0.1814], ["Ge", 0.2514, 0.5014, 0.1814], ["Si", 0.4986, 0.2486, 0.1814], ["Ge", 0.7514, 0.0014, 0.1814], ["Si", 0.4986, 0.7486, 0.1814], ["Ge", 0.7514, 0.5014, 0.1814], ["Si", 0.1236, 0.1264, 0.136], ["Si", 0.3764, 0.3736, 0.136], ["Si", 0.1236, 0.6264, 0.136], ["Si", 0.3764, 0.8736, 0.136], ["Si", 0.6236, 0.1264, 0.136], ["Si", 0.8764, 0.3736, 0.136], ["Si", 0.6236, 0.6264, 0.136], ["Si", 0.8764, 0.8736, 0.136], ["Si", 0.9987, 0.0039, 0.0937], ["Si", 0.2459, 0.2523, 0.0906], ["Si", 0.9965, 0.5021, 0.0884], ["Si", 0.2529, 0.7467, 0.0928], ["Si", 0.4998, 0.997, 0.0888], ["Si", 0.754, 0.2483, 0.0925], ["Si", 0.4905, 0.5123, 0.0949], ["Si", 0.7476, 0.7519, 0.0887], ["Ge", 0.1254, 0.3796, 0.0411], ["Si", 0.3773, 0.1306, 0.0462], ["Ge", 0.1244, 0.8758, 0.05], ["Si", 0.3969, 0.6555, 0.0474], ["Ge", 0.6249, 0.3858, 0.0558], ["Si", 0.8803, 0.1249, 0.0473], ["Ge", 0.6169, 0.8689, 0.0385], ["Si", 0.8735, 0.6311, 0.0415], ["Si", 0.012, 0.2286, 0.0008], ["Ge", 0.2279, 0.0212, 0.0007], ["Si", 0.9913, 0.7776, 0.0018], ["Ge", 0.2943, 0.5014, 0.0069], ["Si", 0.4888, 0.2839, 0.0116], ["Ge", 0.7802, 0.9818, 0.9986], ["Si", 0.5477, 0.7528, 0.9751], ["Ge", 0.7091, 0.5236, 0.002], ["O", 0.2714, 0.45, 0.5604], ["O", 0.6366, 0.5312, 0.7953], ["Ta", 0.5212, 0.4229, 0.8196], ["Ta", 0.1151, 0.8903, 0.6396], ["O", 0.5971, 0.4114, 0.8752], ["O", 0.9842, 0.9401, 0.6004], ["O", 0.0933, 0.5628, 0.6116], ["O", 0.7812, 0.2548, 0.5049], ["Ta", 0.3298, 0.8497, 0.5343], ["O", 0.0371, 0.5111, 0.9398], ["O", 0.4034, 0.2536, 0.9154], ["O", 0.9901, 0.0283, 0.9032], ["O", 0.2433, 0.9884, 0.9383], ["O", 0.8936, 0.5782, 0.8033], ["O", 0.6509, 0.1908, 0.5744], ["O", 0.9995, 0.1262, 0.6685], ["O", 0.445, 0.3316, 0.7738], ["O", 0.9758, 0.9649, 0.5006], ["O", 0.2729, 0.5549, 0.9494], ["O", 0.9726, 0.8055, 0.6672], ["Al", 0.9287, 0.5792, 0.8605], ["O", 0.3285, 0.4037, 0.8481], ["Al", 0.6854, 0.3099, 0.7419], ["O", 0.2492, 0.1295, 0.8629], ["Al", 0.7087, 0.7651, 0.8902], ["O", 0.7088, 0.1744, 0.8826], ["O", 0.8131, 0.8853, 0.8787], ["O", 0.903, 0.4082, 0.4636], ["O", 0.4203, 0.7906, 0.9492], ["O", 0.9281, 0.7163, 0.5605], ["O", 0.5073, 0.1501, 0.847], ["O", 0.7495, 0.05, 0.9475], ["Ta", 0.7147, 0.4385, 0.6437], ["Ta", 0.385, 0.2171, 0.7281], ["O", 0.8874, 0.4231, 0.8787], ["O", 0.9368, 0.2739, 0.9584], ["O", 0.0039, 0.7164, 0.8829], ["O", 0.2032, 0.046, 0.6364], ["O", 0.3376, 0.3897, 0.7056], ["O", 0.8997, 0.8751, 0.9791], ["O", 0.3634, 0.1012, 0.7724], ["O", 0.2837, 0.9957, 0.5602], ["O", 0.7052, 0.7402, 0.7526], ["O", 0.2102, 0.7879, 0.6072], ["Ta", 0.0791, 0.7165, 0.7283], ["Al", 0.2175, 0.4618, 0.6114], ["O", 0.7917, 0.7928, 0.4933], ["O", 0.549, 0.9494, 0.7042], ["Al", 0.9948, 0.368, 0.9181], ["O", 0.8397, 0.5652, 0.6389], ["O", 0.4949, 0.6031, 0.716], ["Al", 0.1523, 0.1832, 0.6619], ["O", 0.7931, 0.1959, 0.7291], ["O", 0.7935, 0.9855, 0.6674], ["Ta", 0.1442, 0.6265, 0.92], ["Ta", 0.4276, 0.7573, 0.8292], ["O", 0.9704, 0.8351, 0.7539], ["Al", 0.3802, 0.918, 0.9185], ["O", 0.1027, 0.5263, 0.8596], ["O", 0.4188, 0.8893, 0.4847], ["Ta", 0.8789, 0.8706, 0.5379], ["O", 0.2765, 0.6851, 0.8633], ["Al", 0.8196, 0.0518, 0.8958], ["O", 0.6569, 0.7907, 0.9419], ["O", 0.6648, 0.302, 0.7992], ["O", 0.2951, 0.2762, 0.4925], ["O", 0.7367, 0.4491, 0.7197], ["Al", 0.9747, 0.8726, 0.8811], ["Ta", 0.5299, 0.7689, 0.7104], ["O", 0.9973, 0.3437, 0.7187], ["Ta", 0.8234, 0.8211, 0.7017], ["O", 0.0135, 0.1054, 0.7604], ["O", 0.6216, 0.0586, 0.7803], ["Al", 0.6229, 0.0478, 0.5533], ["O", 0.7509, 0.9525, 0.5631], ["O", 0.7749, 0.6212, 0.8807], ["Ta", 0.7747, 0.5848, 0.7608], ["Al", 0.3681, 0.36, 0.5318], ["O", 0.128, 0.5657, 0.6995], ["Al", 0.3726, 0.0722, 0.8309], ["O", 0.3758, 0.9162, 0.8559], ["O", 0.6312, 0.6195, 0.4713], ["O", 0.4156, 0.5802, 0.8109], ["O", 0.8978, 0.1597, 0.5843], ["O", 0.1662, 0.3377, 0.6454], ["O", 0.4522, 0.8016, 0.7706], ["Al", 0.9477, 0.1947, 0.7188], ["O", 0.8997, 0.6502, 0.7187], ["O", 0.3935, 0.3803, 0.9915], ["Ta", 0.1545, 0.4027, 0.7152], ["O", 0.9266, 0.4176, 0.5613], ["O", 0.5807, 0.2281, 0.9742], ["Al", 0.2787, 0.2821, 0.8821], ["O", 0.0931, 0.7403, 0.963], ["O", 0.5757, 0.7573, 0.8546], ["O", 0.7954, 0.9513, 0.7463], ["O", 0.0379, 0.9192, 0.8304], ["O", 0.3311, 0.5579, 0.6393], ["O", 0.4993, 0.0179, 0.9261], ["Ta", 0.6638, 0.0587, 0.7225], ["Al", 0.1331, 0.1057, 0.9136], ["Ta", 0.7906, 0.2821, 0.5664], ["O", 0.6984, 0.4364, 0.5826], ["O", 0.5822, 0.0508, 0.498], ["O", 0.5505, 0.4256, 0.6568], ["O", 0.1829, 0.4322, 0.7754], ["O", 0.7888, 0.2925, 0.6427], ["O", 0.2077, 0.762, 0.5058], ["Al", 0.8934, 0.0587, 0.6282], ["O", 0.1762, 0.8316, 0.6973], ["Al", 0.3503, 0.7079, 0.6204], ["O", 0.0934, 0.592, 0.4669], ["Ta", 0.3759, 0.0973, 0.6048], ["O", 0.4216, 0.7814, 0.6639], ["Al", 0.6662, 0.1537, 0.8254], ["Ta", 0.9413, 0.5636, 0.5896], ["Ta", 0.5521, 0.1722, 0.9166], ["O", 0.8245, 0.0747, 0.8271], ["O", 0.3897, 0.1536, 0.6656], ["O", 0.4811, 0.4463, 0.5048], ["O", 0.5748, 0.608, 0.9843], ["Ta", 0.2354, 0.5427, 0.8209], ["O", 0.1704, 0.6713, 0.7783], ["O", 0.6825, 0.7593, 0.6739], ["O", 0.2039, 0.2134, 0.7165], ["Ta", 0.9332, 0.9865, 0.7901], ["O", 0.1276, 0.2773, 0.9044], ["O", 0.5081, 0.0019, 0.5912], ["O", 0.4172, 0.7438, 0.5696], ["Al", 0.4297, 0.4982, 0.6804], ["O", 0.3914, 0.2348, 0.5733], ["O", 0.135, 0.1141, 0.4665], ["O", 0.1151, 0.1316, 0.9774], ["O", 0.7469, 0.4498, 0.9533], ["Al", 0.737, 0.4686, 0.898], ["O", 0.5711, 0.2156, 0.7151]]}, "definitions": "The barrier for holes is the channel's valence edge less the insulator's, and that for electrons is the insulator's conduction edge less the channel's. By our own rule, the glass's valence edge passes over one filled level for every 20 anions, which in oxides usually puts it 0.2 to 0.7 eV under the highest, and with nitrogen can put it further. Its conduction edge passes over up to as many empty levels that are spread over fewer than ten atoms.", "run_times": ["r²SCAN and HSE06 on the channel's crystal in our DFT code (8 atoms): 120 s on 16 vCPUs (Intel Xeon).", "melt, quench and vibrations of the glass with PET-MAD, 6 runs (108 atoms): 1,697 to 1,790 s each on 4 vCPUs (AMD EPYC).", "r²SCAN relaxation of the glass in our DFT code, 6 runs (108 atoms): 125 to 575 s each on 16 vCPUs (AMD EPYC).", "levels of the glass in our DFT code, once with HSE06 and twice with dielectric-dependent PBE0, 6 runs (108 atoms): 189 to 618 s each on 16 vCPUs (AMD EPYC, Intel Xeon).", "melt and quench of the insulator on the channel with PET-MAD, 10 runs (224 atoms): 585 to 1,493 s each on 16 vCPUs (AMD EPYC, Intel Xeon).", "r²SCAN relaxation of the stack in our DFT code, 10 runs (224 atoms): 137 to 321 s each on 16 vCPUs (AMD EPYC, Intel Xeon)."]}